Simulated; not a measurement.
{"material": "amorphous SiO₂/largely crystalline HfO₂ with an oxide layer of 50% W and 50% Zr", "family": "dipole layers between amorphous silica and largely crystalline hafnia", "design": {"dopant": "W", "codopant": "Zr", "share": 50}, "added_cations_1e14_per_cm2": {"W": 3.63, "Zr": 3.63}, "method": "Learned potentials made this structure. NEP89 quenched the two films, and PET-MAD relaxed them, and then, with every mass set to 25 u, melted the middle of the stack at 5000 K, held it at 3200 K for 4.5 ps, cooled it to 1400 K in 9 ps and then to 100 K, and relaxed it. r²SCAN at 500 eV (PAW, Γ point, dipole correction) then relaxed it for up to 12 steps, towards 0.12 eV/Å. Atoms tagged 0 stayed where the potentials put them, and those tagged 2 moved as one body. The undoped stacks' and crystalline oxides' values were calculated beforehand in the DFT code, with the same PAW files. A threshold shift is the vacuum step of a blank, which is the same stack with a layer of HfO₂, less this stack's.", "check_against_measurements": "This method missed its check: for six elements, differences between mean shifts were 0.32 V off, where 0.25 was allowed and predicting no change gives 0.44. That supports a large change's direction, and not its size. The other quantities are unchecked. No measured shift was compared for W. No measured shift was compared for Zr.", "limits": "There is no silicon channel, gate metal or fixed charge, and the layer was put at the interface by hand. The potentials have no explicit long-range electrostatics. PET-MAD's energies favour large dipoles more than r²SCAN's do, so it probably exaggerates differences between layers. The slab's free faces can set its gap. The melt's height is fixed by an assumed volume for each oxide, which the added thickness mostly repeats.", "note": "This is one small glass. Its step scatters from glass to glass by 0.6 to 1.2 V, depending on the layer, so only the mean of many is a prediction. A state's shares are as the DFT code divides it among the atoms, and another division would give other shares.", "zero_of_the_shifts": "The blank only adds HfO₂ to HfO₂, which should shift nothing, yet its vacuum step lies 0.26 ± 0.05 V from that of the stack with no layer, for an unknown cause. So the zero of these shifts is unsure by about that much, and those from the blank were mostly more negative than the measured ones. This layer's mean shift is negative from the blank and positive from the stack with no layer, so the calculation doesn't show which way it moves a threshold.", "threshold_shift_of_all_cells_V": {"mean": -0.053, "standard_error": 0.065, "cells": 128, "mean_from_the_stack_with_no_layer": 0.211}, "r2SCAN": {"vacuum_step_hafnia_less_silica_eV": -1.79, "slab_gap_eV": 3.093, "highest_filled_state_shares": {"O": 0.95, "Si": 0.0, "Hf": 0.03, "W": 0.01, "Zr": 0.01}, "lowest_empty_state_shares": {"O": 0.37, "Si": 0.02, "Hf": 0.06, "W": 0.55, "Zr": 0.0}, "threshold_shift_V": 0.774, "largest_force_left_eV_per_angstrom": 0.108, "dopants": {"W": {"effective_coordination_number": 4.29, "oxygen_bond_angstrom": 1.826, "share_of_its_oxygens_on_Si": 0.11, "share_of_its_oxygens_on_Hf": 0.63}, "Zr": {"effective_coordination_number": 5.43, "oxygen_bond_angstrom": 2.087, "share_of_its_oxygens_on_Si": 0.1, "share_of_its_oxygens_on_Hf": 0.71}}, "Si_O_Si_bridges": 45, "oxygens_on_one_Si": 6, "O_O_bonds": 0}, "structure_from_the_learned_potentials": {"cell_angstrom": [10.5, 10.5, 30.0], "elements": "O Si O O O Si Si Si Si O O Si O O O O Si O O O O O O Si O Si O O O O O Si O O O O Si O O Si O O Si O Si Si O O O Si Si Si Si O Si Si O Si O O O Si Si O O O O O O O O O O Hf O O O Hf Hf Hf O O O Hf O O O O Hf Hf Hf Hf O Hf Hf O O O O O Hf Hf O O O Hf Hf Hf O O O O O O O Hf O O O O O O O Hf O O Hf Hf Hf O O Hf O O O O Hf O O O O O O Hf W O O O Zr O Zr O O O O W O O O W O O O O O Zr Zr O O W O O", "tags": "1001110111111100000110001101011101111010101110000101000111010000011100012222111221212111111121221122212122212222111211122112121221112211221122121111111111111111111111111111", "positions_angstrom": [[4.405, 9.74, 12.229], [4.524, 10.298, 5.832], [1.972, 4.996, 6.378], [3.184, 0.244, 9.507], [2.169, 5.119, 10.742], [4.877, 4.764, 13.755], [3.104, 3.962, 6.948], [8.777, 6.013, 11.316], [5.757, 9.355, 11.373], [1.003, 8.818, 10.074], [8.331, 6.757, 12.7], [0.821, 9.788, 11.378], [3.51, 2.696, 10.598], [7.237, 3.347, 10.702], [4.598, 0.019, 7.47], [3.506, 0.895, 5.169], [0.924, 6.164, 6.843], [7.426, 4.479, 6.225], [9.435, 8.549, 8.542], [1.441, 6.33, 13.188], [7.028, 10.339, 11.651], [1.912, 10.171, 6.773], [0.801, 6.593, 8.412], [9.848, 1.529, 6.176], [1.763, 9.225, 12.579], [6.774, 6.969, 13.097], [3.828, 8.836, 5.608], [8.938, 1.772, 11.796], [4.62, 3.964, 6.281], [10.454, 3.447, 15.512], [4.614, 5.706, 15.107], [0.055, 7.688, 9.37], [3.237, 8.404, 8.126], [7.954, 3.35, 13.527], [6.076, 5.523, 12.986], [3.372, 7.294, 11.758], [2.407, 1.523, 10.133], [7.57, 10.186, 7.425], [9.322, 4.515, 11.648], [2.565, 8.672, 6.652], [9.75, 9.81, 11.818], [9.697, 3.078, 6.583], [8.321, 3.254, 11.955], [6.176, 7.923, 11.95], [3.293, 8.638, 12.689], [2.15, 1.126, 6.052], [9.974, 0.565, 7.489], [9.91, 5.659, 6.459], [6.497, 2.114, 6.812], [2.657, 3.9, 9.79], [7.138, 0.727, 6.242], [8.558, 0.302, 11.293], [8.919, 4.444, 6.931], [8.658, 4.427, 8.549], [4.135, 9.626, 8.755], [7.316, 4.449, 9.492], [5.322, 9.246, 9.795], [2.583, 5.888, 12.124], [6.092, 4.233, 8.427], [1.329, 0.806, 11.115], [2.488, 2.455, 6.947], [8.942, 10.105, 8.307], [6.124, 3.7, 6.884], [1.508, 7.546, 6.169], [8.492, 1.073, 5.397], [7.484, 5.865, 10.301], [8.644, 0.312, 9.695], [9.912, 6.876, 10.596], [3.309, 4.565, 8.413], [6.03, 0.002, 5.296], [0.724, 1.404, 5.319], [1.534, 2.737, 9.377], [3.572, 2.698, 23.013], [5.322, 3.814, 23.295], [0.076, 5.224, 22.813], [5.316, 5.185, 24.764], [3.132, 6.919, 19.756], [7.128, 10.483, 20.633], [5.258, 2.579, 19.337], [7.075, 1.231, 24.404], [7.073, 10.475, 22.822], [9.18, 0.77, 14.347], [1.821, 10.435, 24.776], [6.923, 10.396, 17.018], [7.07, 7.948, 23.005], [3.507, 1.361, 19.012], [1.81, 9.393, 21.185], [6.463, 7.543, 14.608], [2.324, 10.482, 17.524], [3.47, 0.123, 20.696], [1.953, 6.789, 18.059], [3.747, 5.302, 20.721], [3.561, 5.225, 22.813], [10.411, 5.103, 20.62], [8.826, 3.813, 23.298], [8.819, 5.188, 24.765], [8.612, 6.475, 20.523], [5.355, 4.003, 21.215], [8.828, 10.436, 24.774], [5.323, 10.436, 24.778], [5.32, 9.066, 23.305], [4.947, 8.056, 19.154], [3.57, 10.474, 22.821], [7.257, 8.85, 19.234], [0.075, 2.698, 23.015], [3.566, 6.476, 24.398], [1.823, 3.816, 23.301], [0.173, 0.039, 20.639], [0.074, 10.476, 22.817], [0.069, 7.95, 23.008], [5.326, 2.378, 24.824], [1.815, 7.628, 24.828], [5.136, 2.947, 17.363], [5.592, 6.349, 20.127], [10.311, 3.481, 19.302], [3.574, 1.229, 24.404], [8.802, 4.064, 21.271], [0.35, 6.702, 19.431], [8.852, 9.256, 21.211], [1.825, 2.378, 24.831], [5.321, 7.626, 24.826], [8.319, 9.183, 16.242], [1.816, 2.412, 17.257], [7.068, 6.479, 24.394], [7.096, 3.584, 19.353], [7.065, 5.224, 22.809], [7.084, 5.06, 20.721], [8.821, 9.066, 23.301], [0.075, 1.227, 24.405], [1.85, 1.52, 21.058], [5.203, 9.145, 20.958], [1.543, 7.522, 14.804], [7.077, 2.699, 23.01], [8.816, 7.628, 24.825], [10.209, 9.189, 19.053], [1.786, 4.392, 21.045], [1.819, 9.066, 23.301], [3.568, 7.949, 23.014], [3.449, 9.39, 18.938], [3.664, 3.859, 19.401], [1.819, 5.186, 24.775], [8.824, 2.379, 24.831], [6.719, 0.976, 18.704], [0.069, 6.48, 24.398], [8.982, 7.901, 19.304], [5.372, 1.187, 20.86], [6.518, 1.238, 15.619], [1.786, 8.422, 16.874], [8.664, 2.45, 18.581], [0.765, 0.203, 16.164], [4.564, 2.218, 15.728], [5.283, 3.291, 14.176], [4.053, 6.884, 17.439], [0.936, 0.81, 18.888], [1.501, 5.93, 16.02], [9.742, 10.078, 15.518], [8.81, 1.133, 20.283], [8.822, 7.166, 17.786], [1.684, 4.736, 18.047], [1.479, 3.929, 16.274], [5.701, 8.7, 17.143], [3.689, 0.495, 16.214], [3.333, 8.227, 14.265], [8.812, 0.997, 16.995], [10.378, 8.64, 14.62], [8.284, 2.519, 15.301], [1.853, 2.73, 19.374], [6.6, 6.019, 17.008], [3.576, 4.831, 12.827], [5.481, 6.963, 16.175], [2.837, 3.526, 15.21], [8.183, 3.51, 16.938]]}, "structure_after_r2SCAN": {"cell_angstrom": [10.5, 10.5, 30.0], "elements": "O Si O O O Si Si Si Si O O Si O O O O Si O O O O O O Si O Si O O O O O Si O O O O Si O O Si O O Si O Si Si O O O Si Si Si Si O Si Si O Si O O O Si Si O O O O O O O O O O Hf O O O Hf Hf Hf O O O Hf O O O O Hf Hf Hf Hf O Hf Hf O O O O O Hf Hf O O O Hf Hf Hf O O O O O O O Hf O O O O O O O Hf O O Hf Hf Hf O O Hf O O O O Hf O O O O O O Hf W O O O Zr O Zr O O O O W O O O W O O O O O Zr Zr O O W O O", "tags": "1001110111111100000110001101011101111010101110000101000111010000011100012222111221212111111121221122212122212222111211122112121221112211221122121111111111111111111111111111", "positions_angstrom": [[4.404, 9.559, 12.301], [4.524, 10.298, 5.832], [1.972, 4.996, 6.378], [3.174, 0.227, 9.504], [2.019, 5.078, 10.613], [4.743, 4.506, 13.536], [3.104, 3.962, 6.948], [8.765, 5.943, 11.316], [5.743, 9.249, 11.386], [1.012, 8.768, 10.086], [8.24, 6.592, 12.72], [0.826, 9.74, 11.382], [3.463, 2.684, 10.57], [7.232, 3.277, 10.643], [4.598, 0.019, 7.47], [3.506, 0.895, 5.169], [0.924, 6.164, 6.843], [7.426, 4.479, 6.225], [9.435, 8.549, 8.542], [1.296, 6.198, 13.025], [7.019, 10.231, 11.68], [1.912, 10.171, 6.773], [0.801, 6.593, 8.412], [9.848, 1.529, 6.176], [1.751, 9.158, 12.594], [6.65, 6.757, 12.99], [3.828, 8.836, 5.608], [8.933, 1.708, 11.778], [4.62, 3.964, 6.281], [10.215, 3.105, 15.308], [4.453, 5.356, 14.93], [0.035, 7.666, 9.376], [3.237, 8.404, 8.126], [7.813, 3.252, 13.444], [5.942, 5.319, 12.81], [3.299, 7.187, 11.708], [2.381, 1.49, 10.122], [7.57, 10.186, 7.425], [9.307, 4.438, 11.631], [2.565, 8.672, 6.652], [9.75, 9.749, 11.795], [9.697, 3.078, 6.583], [8.291, 3.18, 11.901], [6.158, 7.778, 11.853], [3.244, 8.481, 12.704], [2.15, 1.126, 6.052], [9.974, 0.565, 7.489], [9.91, 5.659, 6.459], [6.497, 2.114, 6.812], [2.601, 3.855, 9.733], [7.138, 0.727, 6.242], [8.539, 0.23, 11.3], [8.919, 4.444, 6.931], [8.658, 4.427, 8.549], [4.135, 9.626, 8.755], [7.314, 4.418, 9.477], [5.296, 9.231, 9.812], [2.469, 5.79, 11.997], [6.092, 4.233, 8.427], [1.336, 0.76, 11.131], [2.488, 2.455, 6.947], [8.942, 10.105, 8.307], [6.124, 3.7, 6.884], [1.508, 7.546, 6.169], [8.492, 1.073, 5.397], [7.468, 5.813, 10.308], [8.61, 0.277, 9.702], [9.866, 6.855, 10.598], [3.309, 4.565, 8.413], [6.03, 0.002, 5.296], [0.724, 1.404, 5.319], [1.497, 2.67, 9.331], [3.27, 2.226, 22.773], [5.02, 3.343, 23.054], [-0.226, 4.753, 22.572], [5.014, 4.714, 24.523], [2.849, 6.492, 19.55], [6.846, 10.013, 20.389], [4.961, 2.13, 19.097], [6.773, 0.76, 24.164], [6.771, 10.003, 22.582], [8.928, 0.467, 14.156], [1.519, 9.963, 24.536], [6.613, 10.045, 16.733], [6.768, 7.477, 22.765], [3.204, 0.937, 18.782], [1.507, 8.94, 20.94], [6.227, 7.281, 14.487], [2.085, 10.15, 17.31], [3.172, -0.316, 20.472], [1.651, 6.439, 17.884], [3.454, 4.853, 20.485], [3.259, 4.754, 22.573], [10.101, 4.676, 20.39], [8.524, 3.341, 23.057], [8.517, 4.716, 24.524], [8.287, 5.994, 20.192], [5.051, 3.54, 20.977], [8.526, 9.964, 24.534], [5.021, 9.964, 24.537], [5.018, 8.594, 23.064], [4.66, 7.624, 18.957], [3.267, 10.002, 22.58], [6.978, 8.367, 19.006], [-0.227, 2.226, 22.775], [3.264, 6.005, 24.158], [1.521, 3.344, 23.061], [-0.115, -0.4, 20.4], [-0.228, 10.004, 22.576], [-0.233, 7.478, 22.768], [5.024, 1.906, 24.584], [1.513, 7.157, 24.588], [4.862, 2.526, 17.126], [5.28, 5.893, 19.912], [10.027, 3.07, 19.08], [3.272, 0.757, 24.164], [8.504, 3.619, 21.036], [0.062, 6.329, 19.275], [8.567, 8.782, 20.966], [1.523, 1.906, 24.591], [5.018, 7.154, 24.586], [8.037, 8.855, 16.001], [1.554, 2.097, 17.067], [6.766, 6.007, 24.153], [6.795, 3.12, 19.138], [6.763, 4.752, 22.568], [6.778, 4.607, 20.483], [8.519, 8.594, 23.06], [-0.227, 0.755, 24.164], [1.564, 1.074, 20.838], [4.919, 8.681, 20.75], [1.351, 7.279, 14.697], [6.775, 2.227, 22.77], [8.514, 7.156, 24.585], [9.911, 8.791, 18.792], [1.484, 3.952, 20.804], [1.516, 8.594, 23.061], [3.266, 7.477, 22.774], [3.179, 8.982, 18.727], [3.376, 3.423, 19.161], [1.517, 4.714, 24.535], [8.522, 1.907, 24.591], [6.442, 0.526, 18.47], [-0.234, 6.008, 24.158], [8.717, 7.467, 19.024], [5.082, 0.721, 20.612], [6.272, 0.917, 15.352], [1.512, 8.105, 16.711], [8.386, 2.023, 18.384], [0.509, -0.094, 15.986], [4.33, 1.892, 15.438], [5.091, 3.003, 13.909], [3.738, 6.544, 17.215], [0.642, 0.416, 18.666], [1.241, 5.619, 15.823], [9.482, 9.781, 15.342], [8.518, 0.686, 20.079], [8.65, 6.771, 17.482], [1.399, 4.406, 17.855], [1.232, 3.612, 16.072], [5.365, 8.411, 16.931], [3.424, 0.19, 15.974], [3.214, 7.948, 14.252], [8.541, 0.643, 16.783], [10.165, 8.364, 14.448], [8.062, 2.231, 15.119], [1.557, 2.329, 19.168], [6.313, 5.785, 16.916], [3.428, 4.675, 12.648], [5.201, 6.67, 15.994], [2.592, 3.214, 15.011], [7.941, 3.162, 16.78]]}, "run_times": ["melt and quench of 2 cells with the learned potential PET-MAD, 64 runs (172 atoms): 2,809 to 6,011 s each on 4 vCPUs (AMD EPYC, Intel Xeon).", "r²SCAN relaxation, 128 runs (172 atoms): 131 to 934 s each on 16 vCPUs (AMD EPYC, Intel Xeon).", "HSE06 single point, 4 runs (172 atoms): 763 to 1,164 s each on 16 vCPUs (Intel Xeon)."]}